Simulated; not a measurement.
{"formula": "Ag2B2Se3S", "space_group": "C2", "property": "refractive index and optical absorption", "method": {"name": "r²SCAN by independent particles, moved to HSE06's gap, without excitons, local fields, phonons or spin–orbit coupling", "program": "dft", "known_error": "In our tests on 54 crystals with direct gaps over 1.2 eV, it missed the refractive index measured below the gap by 3% on average, while Abbe numbers were about a quarter too high, and absorption near the edge was often only half the measured."}, "notes": ["The onsets share the error of HSE06's gap. In our tests on 80 compounds of Cu or Ag, HSE06 missed the measured gap by 0.35 eV on average, and was usually too narrow.", "The remaining notes are on the crystal's structure and ground state.", "r²SCAN puts Cu's and Ag's filled d levels too high, so such a compound's gap is typically 0.6 to 1.1 eV too narrow, and can close."], "caution": "The crystal's structure or ground state is in some doubt; see the notes after the results.", "structure": {"cell": {"a": 10.327, "b": 5.816, "c": 5.63, "beta": 120.14}, "sites": [["Ag", "4c", 0.1112, 0, 0.8799], ["B", "4c", 0.1215, 0.4686, 0.3835], ["Se", "2a", 0, 0.6316, 0], ["Se", "4c", 0.2601, 0.2323, 0.3364], ["S", "2b", 0, 0.3084, 0.5]], "relaxed_in": "r²SCAN", "starting_structure": "a guess, made by putting other elements into a known structure and scaling its cell"}, "values": {"refractive_index_at_long_wavelengths": 2.75, "electronic_permittivity": 7.57, "refractive_index_at_589_nm": 2.96, "refractive_index_at_589_nm_by_polarisation": {"along a": 2.82, "along b": 3.0, "perpendicular to the ab plane": 3.03}, "birefringence_at_long_wavelengths": 0.158, "birefringence_at_589_nm": 0.208, "abbe_number": null, "onset_of_direct_absorption_at_1_per_μm_eV": 2.99, "onset_above_band_gap_eV": 0.43, "onset_of_direct_absorption_at_10_per_μm_eV": 3.43, "direct_absorption_at_589_nm_per_μm": 0, "efficiency_of_an_ideal_solar_cell_0.5_μm_thick_by_direct_absorption_percent": 5.9}, "ground_state": {"method": "r²SCAN", "program": "dft", "energy_above_hull_meV_per_atom": 64, "magnetic_order": "none"}, "notes_on_the_results": {"notes": ["Every transition is moved up by 0.49 eV, which makes the least direct gap 2.56 eV, as in HSE06. That is also its band gap.", "The transition across r²SCAN's least direct gap, at Γ, is allowed: its Kane energy 2|p|²/m is 1.05 eV, as a mean over polarisations.", "Direct absorption that is under 1 per μm, but can still matter in a thick piece, begins at the least direct gap of 2.56 eV.", "Some polarisation reaches 1 per μm at 2.70 eV, and at 3.19 eV all of them do, a spread of 0.49 eV. The first polarisation lies at 54° from c and the last at 25° from a, 88° apart.", "Up to 10 eV, the mean ε₂, smoothed, has a peak of 11 at 5.3 eV.", "The mean index rises by 0.1918 from 656 to 486 nm, for an Abbe number of 10.2, which doesn't count, since the crystal absorbs at or near those wavelengths.", "Sunlight (AM1.5G) offers 5.5 mA/cm² above the band gap of 2.56 eV, of which a film 500 nm thick on a mirror, with no reflection at its front, absorbs 2.9. With only the radiative loss of a perfect absorber with that gap, a film's efficiency would be 5.9%.", "The remaining notes are on the crystal's structure and ground state.", "The crystal's relaxation moved far from the starting structure."]}, "run_times": {"this_property": ["HSE06 single point with band energies (8 atoms, 4×4×4 k-mesh, bands at 2 k-points): 22 s on 16 vCPUs (AMD EPYC).", "r²SCAN single point with independent-particle optics, 2 runs (8 atoms, 120 k-points): 18 s (1 k-point for the optics, 14 empty bands) and 5.2 min (30 empty bands) on 4 vCPUs (AMD EPYC).", "Together these used 28 vCPU-minutes."]}}